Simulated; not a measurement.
{"formula": "Pd2TiSn", "space_group": "Fm-3m", "property": "relaxed structure and ground state", "method": {"name": "r²SCAN", "program": "dft", "spin_orbit_shift_from": {"band gap": "r²SCAN+SOC", "formation energy": "r²SCAN+SOC"}, "in_general": "The crystal is relaxed with density functional theory in a plane-wave PAW code, using r²SCAN, a meta-GGA functional, with spin. DFT starts from a learned potential's guess (PET-MAD or PET-OMat) where that lies near the starting structure, and from the starting structure too where the guess goes far. A few collinear magnetic orders are tried wherever a moment survives, and the relaxation keeps the starting symmetry unless such an order lowers it. All this is at 0 K, for perfectly ordered crystals, without zero-point energy, spin–orbit coupling, a Hubbard U or long-range dispersion forces.", "caveats": ["Grey tin, the reference for Sn, really lies about 0.02 eV per atom below white tin, the metal (Mehl et al., arXiv:2010.07168), and r²SCAN makes that 0.13. So a metal's formation energy can be about 0.1 eV too high for each Sn atom, as our fit to measured intermetallics also finds, with a wide scatter. That changes its energy above competing phases only as far as elemental Sn is one of those competing phases."]}, "notes": ["Grey tin, the reference for Sn, really lies about 0.02 eV per atom below white tin, the metal (Mehl et al., arXiv:2010.07168), and r²SCAN makes that 0.13. So a metal's formation energy can be about 0.1 eV too high for each Sn atom, as our fit to measured intermetallics also finds, with a wide scatter. That changes its energy above competing phases only as far as elemental Sn is one of those competing phases."], "structure": {"cell": {"a": 6.418}, "sites": [["Pd", "8c", 0.25, 0.25, 0.25], ["Ti", "4a", 0, 0, 0], ["Sn", "4b", 0.5, 0.5, 0.5]], "relaxed_in": "r²SCAN", "starting_structure": "a calculated one from the Materials Cloud three-dimensional crystals database, as copied in the data set Massive Atomic Diversity", "before_relaxation": {"space_group": "Fm-3m", "cell": {"a": 6.374}, "sites": [["Pd", "8c", 0.25, 0.25, 0.25], ["Ti", "4a", 0, 0, 0], ["Sn", "4b", 0.5, 0.5, 0.5]]}}, "values": {"volume_Å3_per_atom": 16.52, "density_g_per_cm3": 9.53, "formation_energy_eV_per_atom": -0.607, "cohesive_energy_eV_per_atom": 4.64, "band_gap_eV": 0.0, "formation_energy_with_spin_orbit_eV_per_atom": -0.603, "band_gap_with_spin_orbit_eV": 0.0, "magnetic_order": "none"}, "notes_on_the_results": {"notes": ["Relaxed Pd₂TiSn: space group Fm-3m, 4 atoms in the primitive cell, 16.52 Å³ per atom, 9.53 g/cm³", "Neighbours: Pd has 4 Ti at 2.78 Å, 4 Sn at 2.78 Å and 6 Pd at 3.21 Å. Ti has 8 Pd at 2.78 Å and 6 Sn at 3.21 Å. Sn has 8 Pd at 2.78 Å and 6 Ti at 3.21 Å.", "Formation energy: −0.607 eV per atom, from fcc Pd (space group Fm-3m, ferromagnetic in r²SCAN, unlike the real metal; the moments lower it by about 10 meV per atom), ω-Ti (space group P6/mmm, lower in r²SCAN than its usual form) and grey Sn (space group Fd-3m).", "Magnetism: no moments. No lower state came from starting with parallel or opposed spins.", "Band gap (r²SCAN): none, so it is a metal. The density of states at the Fermi level, averaged over about 0.1 eV, is 0.57 per eV per atom.", "In r²SCAN it is a metal with spin–orbit coupling and without it. The coupling hardly changes the density of states at the Fermi level.", "In r²SCAN the coupling raises the formation energy by 0.004 eV per atom, to −0.603."]}, "run_times": {"this_calculation": ["r²SCAN single point, 7 runs: from 5 s (4 atoms, 8×8×8 k-mesh, spin-polarised, light settings) to 16 s (8 atoms, 256 k-points, spin-polarised, light settings) on 4 vCPUs, summing to 61 s.", "r²SCAN relaxation, 2 runs (4 atoms): 10 s (8×8×8 k-mesh, 5 steps) and 14 s (15×15×15 k-mesh, 2 steps) on 4 vCPUs (AMD EPYC).", "r²SCAN single point with band energies (4 atoms, 9×9×9 k-mesh, bands at 132 k-points): 10 s on 4 vCPUs (Intel Xeon).", "r²SCAN single point with density of states (4 atoms, 13×13×13 k-mesh): 8 s on 4 vCPUs (Intel Xeon).", "r²SCAN+SOC single point with density of states (4 atoms, 13×13×13 k-mesh): 8 s on 16 vCPUs (AMD EPYC).", "Together these used 9.0 vCPU-minutes."]}}